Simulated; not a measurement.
{"formula": "KV3O8", "space_group": "P2_1/m", "property": "lattice thermal conductivity", "of": {"temperature_K": 600}, "method": {"name": "the phonons' Boltzmann equation with three-phonon, four-phonon and isotope scattering, and wave-like tunnelling between branches, on forces from r²SCAN", "program": "The DFT code, phono3py 4.13 and FourPhonon 1.3, with our own scripts for the force constants", "known_error": "In our tests near 300 K, some in PBEsol, crystals that were too anharmonic for this method or had imaginary modes came out at 0.3 to 4 times the measured value."}, "notes": ["The crystal is taken as perfectly ordered, and any mixing of its elements on one kind of site, as in a solid solution, would usually lower the conductivity, and greatly if their masses differ widely.", "An element's sites are numbered in the order in which the structure lists them.", "Wavevectors q are in the reciprocal axes of the conventional cell.", "The remaining notes are on the crystal's structure and ground state.", "In our tests on thirteen oxides of pentavalent V, the gap in r²SCAN was from 13% narrower than the measured one to 30% wider, and more often wider."], "caution": "Some of these results are doubtful; see the notes after them.", "values": {"conductivity_W_per_m_K": null}, "structure": {"cell": {"a": 5.001, "b": 8.396, "c": 7.702, "beta": 98.37}, "sites": [["K", "2e", 0.0387, 0.25, 0.4395], ["V", "2e", 0.0735, 0.25, 0.9268], ["V", "4f", 0.4463, 0.5543, 0.1879], ["O", "2e", 0.4068, 0.25, 0.739], ["O", "2e", 0.8901, 0.25, 0.0789], ["O", "4f", 0.1226, 0.6003, 0.2319], ["O", "4f", 0.3179, 0.0877, 0.9942], ["O", "4f", 0.4205, 0.5652, 0.6638]], "relaxed_in": "r²SCAN", "starting_structure": "a calculated one from the Materials Project"}, "ground_state": {"method": "r²SCAN", "program": "dft", "energy_above_hull_meV_per_atom": 0, "magnetic_order": "none"}, "notes_on_the_results": {"notes": ["The conductivity isn't settled, since at 600 K the calculated widths of its phonons are on average 8.6% of their frequencies, and we trust this perturbation theory only up to 8%. The fitted force constants give no imaginary phonon.", "The solution itself came to 1.22 W/(m K), as a mean over directions. That and the figures below may be far off, and count as no values. In our tests, crystals that were too anharmonic mostly came out at 0.4 to 0.9 times their measured conductivities, but CuI at 4 times. The force constants were fitted to the forces in 70 randomly displaced supercells, with Born charges found by perturbation theory with r²SCAN.", "By direction, the solution came to 1.65 W/(m K) along a, 1.37 along b and 0.62 along c.", "The heat capacity is 2.81 MJ/(m³ K). In displacements as large as classical thermal motion's, the cubic forces are 22% of the harmonic ones. The strongest bonds set that figure, which says little of a loosely held atom. Over all the modes, most of which carry little heat, the phonons' widths are on average 8.6% of their frequencies. Four-phonon collisions make 22% of the scattering of those that carry the heat.", "Half of the heat is carried by phonons below 49 cm⁻¹, and nine tenths below 589, in a spectrum that reaches 1070 and whose widest gap runs from 829 to 1008. Half is carried by free paths of over 2.5 nm, in modes that hold 1.1% of the heat capacity. Half is carried by phonons that are faster than 2.5 km/s, and half by those that live longer than 1.0 ps. These medians follow whichever modes still carry the heat, so more scattering can raise them. Those figures are of the mean over directions. In the worst one, half of the heat is carried by modes that hold 0.38% of the heat capacity, and the carriers' velocities have a median component that way of 1.6 km/s, and their lifetimes a median of 1.6 ps. In the best, those are 0.31%, 2.3 km/s and 1.7 ps.", "By frequency, in steps of 100 cm⁻¹ from zero, the shares of the heat are 62, 9, 7, 7, 2, 4, 4 and 4%, with 2% above 800. By branch, counted from the lowest at each wavevector, the first 6 carry 29, 17, 10, 2, 1 and 1%, and the other 66 together 40%.", "These are the 8 modes with the largest shares of the heat on this mesh of 225 wavevectors, each with its number of equivalent wavevectors, its frequency, speed and lifetime, and their joint share: branch 1 at q = (0, 0, 1/5), ×2, 4 cm⁻¹, 7.5 km/s, 5.4 ps, 12.6%; branch 2 at q = (1/9, 1/5, 0), ×4, 31 cm⁻¹, 2.7 km/s, 6.8 ps, 3.0%; branch 2 at q = (1/9, 0, 0), ×2, 25 cm⁻¹, 3.3 km/s, 6.3 ps, 2.2%; branch 2 at q = (0, 1/5, 0), ×2, 28 cm⁻¹, 3.4 km/s, 4.8 ps, 2.0%; branch 3 at q = (0, 1/5, 1/5), ×4, 40 cm⁻¹, 3.5 km/s, 2.0 ps, 1.6%; branch 3 at q = (1/9, 0, 0), ×2, 40 cm⁻¹, 4.8 km/s, 2.0 ps, 1.6%; branch 2 at q = (0, 1/5, 1/5), ×4, 34 cm⁻¹, 2.8 km/s, 3.1 ps, 1.6%; branch 1 at q = (1/9, 0, −1/5), ×2, 16 cm⁻¹, 3.9 km/s, 2.7 ps, 1.5%. The modes nearest Γ also stand for the longer waves that the mesh misses, so their shares, and those of the lowest frequencies, depend on the mesh. The four-phonon rates are sampled at random, so the lifetime and share of a mode that is scattered mostly that way can be far off.", "It would be 20% higher without four-phonon scattering, the same with one isotope of each element, and 1% lower by relaxation times, which treat every collision as resisting the flow. Tunnelling between modes gives 51% of it, or 0.62 W/(m K), which is left out of the shares of the heat above. Our own correction for the longest sound waves, which phono3py's mesh samples poorly, gives 8% of the conductivity. In grains of 100 nm, whose walls scatter every phonon, it is 1.16 W/(m K), or 95% as much. That includes 0.62 W/(m K) of tunnelling, which was calculated again with the walls' scattering added to the modes' widths. Of the heat in those grains, tunnelling aside, half is carried below 60 cm⁻¹ and nine tenths below 599, and the lowest three branches carry 51%. With tunnelling, the conductivity within such a grain is 1.52 W/(m K) along a, 1.35 along b and 0.60 along c. Tunnelling isn't calculated again for the mean values without four-phonon scattering and with one isotope of each element, but is held at 0.62 W/(m K).", "By the fitted force constants, the lowest optical mode at Γ is 49 cm⁻¹, moving the atoms mostly along b, with 82% of its kinetic energy on K and 11% on O; and the lowest mode of the waves that double the cell, at q = (0, 0, 1/2), is 11 cm⁻¹, moving the atoms mostly along b, with 53% of its kinetic energy on V (35% on V2 and 18% on V1) and 44% on O (12% on O5 and 11% on O4). Under 40 cm⁻¹ the fit can be off by tens of cm⁻¹, and can hide a weak instability. A mode can be low because its atoms are heavy, so these shares needn't show which atom is held most loosely.", "At 600 K its phonons are strongly damped. Heat then also shifts their frequencies, which is left out, and can change the value by a third or more.", "In its harmonic spectrum, by frozen waves, a mode at Γ or on the zone's boundary is too soft, beside the calculation's noise, to be sure of its frequency or that it's real."]}, "run_times": {"this_property": ["Drawing of randomly displaced supercells: 2 s on 4 vCPUs (AMD EPYC).", "r²SCAN single point, 74 runs: from 8 s (72 atoms, 4 k-points) to 50 s (120 atoms, 6 k-points) on 16 vCPUs (Intel Xeon), summing to 23 min.", "r²SCAN DFPT permittivity and Born charges with their ground state (24 atoms, 48 k-points, further k-points of its own for the field's response): 24 s on 16 vCPUs (Intel Xeon).", "phono3py and FourPhonon, phonon Boltzmann transport with three-phonon scattering and randomly sampled four-phonon processes, after a fit of force constants to given forces (24 atoms, 225 three-phonon q-points): 5.5 min on 16 vCPUs (AMD EPYC).", "Together these used 7.7 vCPU-hours."]}}